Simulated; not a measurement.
{"formula": "Sr3Au3In8", "space_group": "Immm", "property": "relaxed structure and formation energy", "method": {"name": "r²SCAN", "program": "dft", "known_error": "On alloys and other crystals with few anions or none in our tests, it missed measured formation enthalpies by 0.05 eV per atom and volumes by 1.5% on average. Its competing phases and elements may have used any of our builds. Put on one zero, their energies agreed within 0.13 meV per atom in nine of ten, but about one magnetic run in fifty ended in another state."}, "notes": ["A learned potential took the relaxation's first steps, and DFT finished it. No distortion of lower symmetry was looked for, except any that an order of spins or orbitals brings, so the crystal may be unstable against one.", "The values with spin–orbit coupling rest on a further run, with no atom moved. All the others leave it out.", "The hull is built from a list of measured and predicted phases of these elements, in the same method. Most of those were relaxed by a learned potential and then loosely by DFT, which in a few left the potential's cell as it was.", "In our tests the cohesive energies of 22 transition metals missed by 0.4 eV per atom on average, and a compound carries its elements' errors in proportion.", "The states at the Fermi level are averaged over about 0.1 eV.", "A label such as Sr1 counts that element's sites, in the structure's order.", "The formation energy is relative to fcc Sr (ferromagnetic in r²SCAN, unlike the real metal; the moments lower that metal by about 8 meV per Sr atom), fcc Au and tetragonal In."], "structure": {"cell": {"a": 4.759, "b": 11.383, "c": 13.553}, "sites": [["Sr", "2a", 0, 0, 0], ["Sr", "4i", 0, 0, 0.3344], ["Au", "2d", 0.5, 0, 0.5], ["Au", "4h", 0, 0.2435, 0.5], ["In", "8l", 0, 0.2851, 0.1191], ["In", "8l", 0, 0.3713, 0.3263]], "relaxed_in": "r²SCAN", "before_relaxation": {"source": "a calculated one from the Alexandria database", "space_group": "Immm", "cell": {"a": 4.807, "b": 11.435, "c": 13.74}, "sites": [["Sr", "2a", 0, 0, 0], ["Sr", "4i", 0, 0, 0.3343], ["Au", "2d", 0.5, 0, 0.5], ["Au", "4h", 0, 0.2438, 0.5], ["In", "8l", 0, 0.2859, 0.1192], ["In", "8l", 0, 0.371, 0.3259]]}}, "values": {"formation_energy_eV_per_atom": -0.527, "energy_above_hull_meV_per_atom": 60, "cohesive_energy_eV_per_atom": 3.02, "band_gap_eV": 0.0, "states_at_fermi_level_per_eV_per_atom": 0.36, "unenhanced_sommerfeld_coefficient_mJ_per_K2_per_mol_of_atoms": 0.85, "density_g_per_cm3": 8.02, "volume_Å3_per_atom": 26.22, "magnetic_order": "none", "formation_energy_with_spin_orbit_eV_per_atom": -0.533, "band_gap_with_spin_orbit_eV": 0.0, "states_at_fermi_level_with_spin_orbit_per_eV_per_atom": 0.36, "dimensions_of_bonding": 3, "is_polar": false, "nearest_neighbours_Å": {"Au–In": 2.77, "Sr–Au": 3.27, "Sr–In": 3.47}, "neighbours": {"Sr1": "12 In (4 at 3.62 and 8 at 3.65 Å) and 4 Au at 3.77 Å", "Sr2": "4 Au (2 at 3.27 and 2 at 3.57 Å) and 8 In (4 at 3.47 and 4 at 3.54 Å)", "Au1": "4 In at 2.93 Å and 4 Sr at 3.27 Å", "Au2": "6 In (2 at 2.77 and 4 at 2.89 Å), 4 Sr (2 at 3.57 and 2 at 3.77 Å) and 2 Au at 3.65 Å", "In1": "3 Au (2 at 2.89 and 1 at 2.93 Å), 4 In (1 at 2.97, 2 at 3.06 and 1 at 3.23 Å) and 3 Sr (2 at 3.47 and 1 at 3.62 Å)", "In2": "1 Au at 2.77 Å, 4 In (1 at 2.93, 1 at 2.97 and 2 at 3.06 Å) and 4 Sr (2 at 3.54 and 2 at 3.65 Å)"}, "lowest_mixture_of_other_formulas": [{"formula": "SrAuIn3", "space_group": "I4mm", "share_of_atoms": 0.714, "formation_energy_eV_per_atom": -0.565, "structure_is_from": "the Materials Project"}, {"formula": "Sr2Au3In4", "space_group": "P-62m", "share_of_atoms": 0.214, "formation_energy_eV_per_atom": -0.649, "structure_is_from": "the Materials Project"}, {"formula": "SrIn2", "space_group": "P6_3/mmc", "share_of_atoms": 0.071, "formation_energy_eV_per_atom": -0.621, "structure_is_from": "the Materials Project"}], "energy_above_that_mixture_meV_per_atom": 60}, "notes_on_the_results": {"notes": ["Another structure of this formula, one from Alexandria in space group C2/m, lies 7 meV per atom below the crystal. That structure has a formation energy of −0.534 eV per atom and 25.5 Å³ per atom, and is listed with 14 atoms in its primitive cell. On its own mesh of k-points, that structure's gap is zero in r²SCAN.", "No moments survive from a start with parallel spins."]}, "run_times": {"relaxation_and_ground_state": ["The learned potential PET-MAD, first guess at the structure, which DFT may not use (14 atoms): 17 s on 4 vCPUs (Intel Xeon).", "r²SCAN single point, 3 runs (14 atoms): from 12 s (81 k-points, light settings) to 22 s (81 k-points, spin-polarised, light settings) on 4 vCPUs (Intel Xeon), summing to 56 s.", "r²SCAN single point (14 atoms, 288 k-points): 16 s on 16 vCPUs (Intel Xeon).", "r²SCAN relaxation (14 atoms, 135 k-points, 6 steps): 25 s on 16 vCPUs (Intel Xeon).", "r²SCAN single point with band energies (14 atoms, 135 k-points, bands at 118 k-points): 28 s on 16 vCPUs (Intel Xeon).", "r²SCAN single point with density of states (14 atoms, 81 k-points, 648-point k-mesh for the density of states): 17 s on 16 vCPUs (Intel Xeon).", "r²SCAN+SOC single point with density of states (14 atoms, 81 k-points, 648-point k-mesh for the density of states): 96 s on 16 vCPUs (Intel Xeon).", "Together these used 53 vCPU-minutes."]}}